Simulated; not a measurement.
{"formula": "C14H2F10N2O2", "space_group": "P2_1/c", "property": "relaxed structure and formation energy", "method": {"name": "r²SCAN+rVV10", "program": "dft", "known_error": "On molecular and organic crystals with hydrogen in our tests, none with a Hubbard U, it put 14 formation energies 0.1 eV per atom below their measured enthalpies, and made volumes 5% too small, on average. Its competing phases and elements may have used any of our builds. Put on one zero, their energies agreed within 0.13 meV per atom in nine of ten, but about one magnetic run in fifty ended in another state."}, "notes": ["A learned potential took the relaxation's first steps, and DFT finished it. No distortion of lower symmetry was looked for, except any that an order of spins or orbitals brings, so the crystal may be unstable against one.", "The hull is built from a list of measured and predicted phases of these elements, in the same method. Most of those were relaxed by a learned potential and then loosely by DFT, which in a few left the potential's cell as it was.", "The cohesive energy is relative to free atoms, and not to free molecules.", "An organic compound can lie far above the hull and still keep, since its bonds change only over high barriers.", "The groups are judged by their atoms' distances, and leave out bonds to metals.", "A label such as C1 counts that element's sites, in the structure's order.", "The formation energy is relative to graphite, H₂ molecules, O₂ molecules, N₂ molecules and F₂ molecules.", "Our list of phases has no other structure of this formula, so none was compared.", "In a crystal of molecules, the gap in r²SCAN+rVV10 was typically 35 to 45% narrower than by G₀W₀ in our tests."], "structure": {"cell": {"a": 10.639, "b": 4.975, "c": 13.972, "beta": 117.35}, "sites": [["C", "4e", 0.0435, 0.0471, 0.4722], ["C", "4e", 0.184, 0.7174, 0.3167], ["C", "4e", 0.1971, 0.6177, 0.9015], ["C", "4e", 0.2682, 0.7495, 0.7661], ["C", "4e", 0.3002, 0.083, 0.4345], ["C", "4e", 0.3651, 0.5405, 0.7965], ["C", "4e", 0.3812, 0.1251, 0.3813], ["H", "4e", 0.0854, 0.6507, 0.462], ["O", "4e", 0.0489, 0.2166, 0.9507], ["N", "4e", 0.1098, 0.6572, 0.9504], ["F", "4e", 0.0863, 0.5244, 0.2814], ["F", "4e", 0.2561, 0.5821, 0.1882], ["F", "4e", 0.3275, 0.2331, 0.5208], ["F", "4e", 0.4429, -0.0018, 0.2461], ["F", "4e", 0.4782, 0.1807, 0.9138]], "relaxed_in": "r²SCAN+rVV10", "before_relaxation": {"source": "a measured one from the Crystallography Open Database", "space_group": "P2_1/c", "cell": {"a": 10.964, "b": 4.99, "c": 14.385, "beta": 113.41}, "sites": [["C", "4e", 0.0447, 0.0469, 0.4736], ["C", "4e", 0.1795, 0.7373, 0.3157], ["C", "4e", 0.1938, 0.6146, 0.9003], ["C", "4e", 0.2617, 0.7251, 0.7652], ["C", "4e", 0.2953, 0.0723, 0.4328], ["C", "4e", 0.3574, 0.5312, 0.7962], ["C", "4e", 0.3746, 0.1168, 0.3804], ["H", "4e", 0.088, 0.68, 0.461], ["O", "4e", 0.0543, 0.2185, 0.9561], ["N", "4e", 0.108, 0.6558, 0.9503], ["F", "4e", 0.0839, 0.5533, 0.2816], ["F", "4e", 0.2466, 0.6209, 0.1848], ["F", "4e", 0.3218, 0.211, 0.5184], ["F", "4e", 0.4341, 0.0122, 0.2454], ["F", "4e", 0.4707, 0.1975, 0.9131]]}}, "values": {"formation_energy_eV_per_atom": -0.758, "energy_above_hull_meV_per_atom": 290, "cohesive_energy_eV_per_atom": 5.32, "band_gap_eV": 3.28, "gap_is_direct": false, "least_direct_gap_eV": 3.4, "density_g_per_cm3": 2.12, "volume_Å3_per_atom": 10.95, "magnetic_order": "none", "covalent_groups_of_non_metals_per_formula_unit": {"C14H2F10N2O2": 1}, "dimensions_of_bonding": 0, "is_polar": false, "nearest_neighbours_Å": {"H–N": 1.02, "C–O": 1.22, "C–F": 1.32, "C–C": 1.38}, "neighbours": {"C1": "1 O at 1.22 Å, 1 N at 1.35 Å (O–C–N 126°) and 1 C at 1.53 Å", "C2, C4, C5, C6 and C7": "1 F at 1.32 to 1.33 Å and 2 C at 1.38 to 1.40 Å", "C3": "2 C at 1.39 and 1.40 Å and 1 N at 1.40 Å", "H": "1 N at 1.02 Å, facing 1 O at 1.86 Å (N–H···O 164°)", "O": "1 C at 1.22 Å", "N": "1 H at 1.02 Å and 2 C at 1.35 and 1.40 Å (C–N–C 123°)", "F1, F2, F3, F4 and F5": "1 C at 1.32 to 1.33 Å"}, "lowest_mixture_of_other_formulas": [{"formula": "CF4", "space_group": "C2/c", "share_of_atoms": 0.369, "formation_energy_eV_per_atom": -2.036, "structure_is_from": "the Materials Project"}, {"formula": "C", "share_of_atoms": 0.359}, {"formula": "NH4(HF)3F", "space_group": "R3c", "share_of_atoms": 0.114, "formation_energy_eV_per_atom": -1.365, "structure_is_from": "the Materials Project"}, {"formula": "CO2", "space_group": "Pa-3", "share_of_atoms": 0.1, "formation_energy_eV_per_atom": -1.384, "structure_is_from": "the Materials Project"}, {"formula": "N2", "space_group": "P4_2/mnm", "share_of_atoms": 0.057, "formation_energy_eV_per_atom": -0.047, "structure_is_from": "the Materials Project"}], "energy_above_that_mixture_meV_per_atom": 290}, "measured": ["Measured at an unlisted temperature: a = 10.964 Å, b = 4.990 Å, c = 14.385 Å and β = 113.41° (Yamaguchi et al., Acta Crystallographica C, 1992; COD 2001020). The relaxed volume is 9.1% smaller. In the measured cell, the relaxed fractional coordinates put every atom within 0.22 Å of its measured place."], "notes_on_the_results": {"notes": ["Its volume ends 9% smaller than in the measured structure from which it began. The calculation leaves out thermal and zero-point expansion.", "The strongest bonds, judged by their lengths, form separate C₁₄H₂O₂N₂F₁₀ groups, and the shortest contact between those is H–O at 1.86 Å. Between atoms other than H it is F–F at 2.75 Å.", "No moments survive from a start with parallel spins.", "The band gap is indirect, from the zone-boundary point k = (0.5, 0.5, −0.5) to the zone-boundary point k = (0.5, 0, 0). The least direct gap lies at the zone-boundary point k = (0.5, 0, 0). Here k is in the reciprocal axes of the conventional cell."]}, "run_times": {"relaxation_and_ground_state": ["The learned potential PET-MAD, first guess at the structure, which DFT may not use (60 atoms): 25 s on 4 vCPUs (AMD EPYC).", "r²SCAN+rVV10 single point (60 atoms, 18 k-points, spin-polarised): 36 s on 16 vCPUs (Intel Xeon).", "r²SCAN+rVV10 relaxation, 3 runs (60 atoms): from 21 s (18 k-points, 2 steps) to 53 s (18 k-points, 12 steps) on 16 vCPUs (Intel Xeon), summing to 1.8 min.", "r²SCAN+rVV10 single point with band energies, 3 runs (60 atoms, 18 k-points): from 29 s (bands at 22 k-points) to 52 s (bands at 63 k-points) on 16 vCPUs (Intel Xeon), summing to 1.8 min.", "Together these used 70 vCPU-minutes."]}}